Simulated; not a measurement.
{"title": "On NiCl₂(10-14) with one added NiCl₂ unit, one Ni atom takes 2 H in exchange for the surface's halide", "sort": "ligand exchange", "process": "A model of a step in thermal atomic layer etching. Materials and reagents are varied systematically, so this pair needn't be a known or workable etch.", "surface": "NiCl₂(10-14) with one added NiCl₂ unit. The reacting atom is the added Ni. As prepared it has 4 Cl as neighbours, of which 1 Cl is terminal. But the starting surface here is a rebuilt form that a search found, 0.07 eV below the prepared one in r²SCAN+rVV10, in which the Ni atom has moved 2.9 Å and has 4 Cl as neighbours.", "notation": "Each energy is that of its equation's right side less the left, so it's negative where energy is released. What isn't in square brackets is a gas.", "series": [{"series": "On chlorides, heavier halides and chlorinated surfaces, a metal atom takes 2 H in exchange for the surface's halide", "what_changes": "the surface", "here": "NiCl₂(10-14) with one added NiCl₂ unit"}, {"series": "On NiCl₂(10-14) with one added NiCl₂ unit, one Ni atom takes 2 of an anionic ligand in exchange for the surface's halide", "what_changes": "the ligand", "here": "H"}, {"series": "On NiCl₂(10-14) with one added NiCl₂ unit, one Ni atom takes one H after another", "what_changes": "their number", "here": 2}, {"series": "On chlorides, heavier halides and chlorinated surfaces, a metal atom takes as many H as its valence", "what_changes": "the surface", "here": "NiCl₂(10-14) with one added NiCl₂ unit"}], "method": {"slab": "The slab was cut from the crystal, at r²SCAN+rVV10's lattice, as a stoichiometric and nonpolar one whose ending the learned potential PET-MAD chose. Both its sides were relaxed in r²SCAN+rVV10 before its lowest atoms were held. One formula unit was then put on top, in the lowest place that the potential found, as a model of a rough surface. Its ions start in high spin, all parallel. The searches for lower electronic states keep that order, and no Hubbard U is used. For this record DFT relaxed all but the 18 held atoms of the slab's 75 (Ni₂₅Cl₅₀), in a periodic cell of 12.48 by 12.48 Å at 112° (1.44 nm²) that is 30 Å high.", "dft": "Plane-wave PAW DFT in our DFT code, with a cutoff of 570 eV (around which the plane waves fade out), the Γ point alone, Gaussian smearing of 0.02 eV and a dipole correction. Each gas is one molecule in a box, at the same cutoff. Structures were converged on r²SCAN+rVV10's own forces, to 0.03 eV/Å unless a doubt says otherwise, by our optimiser, in which a learned potential only chooses the next point. Each energy is then a single point with a search for lower electronic states, magnetic ones included. The values in HSE06-D3(BJ), rev-vdW-DF2, RPBE and ωB97M-V are such single points on r²SCAN+rVV10's structures, and not those methods' own minima or saddles. RPBE has no dispersion term, so can put a state that dispersion binds, as it does a large adsorbed molecule, far too high.", "search": "Each changed surface was searched with the potential PET-MAD-S 1.6, learned from r²SCAN without spin, with D3(BJ) added, in 288 to 576 relaxations from random starts, short hot dynamics, ligands placed anew and hops of anions. That potential was shown Mg in place of Ni, and Zn for the reacting atom, and in a second search Ni itself there, for low spin. The lowest forms were then annealed and ranked again by a second learned potential, for further starts. Only forms in which every ligand is whole and bonded to the reacting atom, and no other metal atom has moved by over 1.6 Å, were counted. Those counts include a deeper search, from new starts and with more moves of anions, for the surface with 2 H on its Ni atom and 2 Cl fewer and the surface without its Ni atom and 2 Cl. The vacancy was also searched without the limit on moves, which gained 0.1 eV at most. More starts were then made from these states' forms and their relatives' (with other ligands, or more or fewer, on this slab or a like one), and most were first relaxed and ranked with a second learned potential. Such a start led DFT to the given form of [the starting surface] and [the surface with 2 H on its Ni atom and 2 Cl fewer]. This record's counts and times leave out that ranking, and the starts that weren't kept. Molecules' shapes and spins were searched with the learned potential OrbMol-v2. DFT relaxed the lowest one or few of each, and its own lowest is given. A lower form may exist.", "crystal": "The bulk crystal is NiCl₂ in the space group R-3m, relaxed in r²SCAN+rVV10, with a 7×7×7 mesh of k-points. It starts as a ferromagnet, and its largest moment in μB ends at 1.7 in HSE06-D3(BJ), 1.5 in RPBE, 1.4 in rev-vdW-DF2, 1.6 in r²SCAN+rVV10 and 1.7 in ωB97M-V."}, "known_errors": ["This sort missed our check against the temperatures at which chlorosilanes and TiCl₄ begin to etch fluoride powders, which tests only an order. Over 17 cases, the energy of an atom's whole removal from one flat face in r²SCAN+rVV10 put 28 of 38 like pairs (74%) in the measured order, where the mark was 75% and chance gives 50%. Those cases rest on seven slabs, and no other ligand or sort of surface was tested.", "A search with twice the effort and another seed led DFT to a form of one of the changed surfaces over 0.1 eV lower in 11 of 46 repeated cases (by up to 1.33 eV). Those repeats were made without any deeper search. On halides, slabs with 1.5 to 2.1 times the atoms changed 12 cases' energies by 0.076 eV on average (2.1% of their mean size), and by at most 0.22. VASP, on the same structures and where it found the same total moments, changed 26 cases' energies by 0.035 eV on average (1.3% of their mean size), and by at most 0.18. A finer k-mesh changed 24 cases' energies by 0.007 eV on average (0.2% of their mean size), and by at most 0.08.", "With two or more ligands on the atom, one search alone can miss a far lower form. ", "Molecules and crystals passed our check of the changes between like cases, against measured or tabulated enthalpies, which include the vibrations that these energies lack. r²SCAN+rVV10's mean errors, with their shares of the enthalpies' mean size, were 0.17 eV (5%) for 19 sublimations of halides, 0.10 eV (9%) for 13 gaseous dimers and adducts, 0.31 eV (33%) for 9 gas reactions that each exchange two to four F for Cl (half of it from InF₃ alone) and 0.33 eV (35%) for 4 reactions that form gaseous acetylacetonates. In the first two groups its values mostly lie above the enthalpies. On r²SCAN+rVV10's structures the four shares were 4, 8, 50 and 52% in HSE06-D3(BJ); 11, 10, 39 and 46% in rev-vdW-DF2; 43, 42, 41 and 53% in RPBE; 4, 5, 35 and 24% in ωB97M-V.", "Energies are electronic ones, extrapolated to no smearing, with no zero-point, thermal or entropy terms and no spin–orbit coupling. They hold for this slab and coverage, and the slab's size wasn't varied for this case.", "These are differences between minima. No barrier was calculated, nor any decomposition of the ligands, and each gas is the one written molecule, though some would condense or form larger ones."], "doubts": ["Some of these results are doubtful; see the notes after them."], "values": [{"quantity": "energy to take up the last ligand from its acid", "definition": "[the surface with 1 H on its Ni atom and 1 Cl fewer] + H₂ → [the surface with 2 H on its Ni atom and 2 Cl fewer] + HCl", "eV": {"r²SCAN+rVV10": 0.66, "HSE06-D3(BJ)": 1.0, "rev-vdW-DF2": 0.73, "RPBE": 0.61}, "agreement": "The 3 methods with dispersion agree on the sign, and span 0.34 eV, or 52% of r²SCAN+rVV10's value. RPBE, without dispersion, has the same sign as r²SCAN+rVV10."}, {"quantity": "energy for the atom to leave with its ligands", "definition": "[the surface with 2 H on its Ni atom and 2 Cl fewer] → [the surface without its Ni atom and 2 Cl] + NiH₂", "eV": {"r²SCAN+rVV10": 2.52, "rev-vdW-DF2": 3.01, "RPBE": 2.29}}, {"quantity": "energy for the atom to leave as its plain halide", "definition": "[the starting surface] → [the surface without its Ni atom and 2 Cl] + NiCl₂", "eV": {"r²SCAN+rVV10": 1.54, "HSE06-D3(BJ)": 1.44, "rev-vdW-DF2": 1.03, "ωB97M-V": 1.49}}, {"quantity": "energy of the whole removal from this site", "definition": "[the starting surface] + 2 H₂ → [the surface without its Ni atom and 2 Cl] + NiH₂ + 2 HCl", "eV": {"r²SCAN+rVV10": 4.63, "HSE06-D3(BJ)": 4.31, "rev-vdW-DF2": 4.07, "RPBE": 2.97, "ωB97M-V": 4.32}, "agreement": "The 4 methods with dispersion agree on the sign, and span 0.56 eV, or 12% of r²SCAN+rVV10's value. RPBE, without dispersion, has the same sign as r²SCAN+rVV10."}, {"quantity": "energy of the whole removal from the bulk crystal", "definition": "[one Ni atom's share of the bulk crystal] + 2 H₂ → NiH₂ + 2 HCl", "eV": {"r²SCAN+rVV10": 5.7, "HSE06-D3(BJ)": 5.43, "rev-vdW-DF2": 5.07, "RPBE": 3.73, "ωB97M-V": 5.45}, "agreement": "The 4 methods with dispersion agree on the sign, and span 0.63 eV, or 11% of r²SCAN+rVV10's value. RPBE, without dispersion, has the same sign as r²SCAN+rVV10."}], "notes": ["For the surface with 1 H on its Ni atom and 1 Cl fewer, a form whose total moment is 2 μB larger lies only 0.10 eV higher in r²SCAN+rVV10. The other methods didn't calculate it.", "With 1 H, the Ni atom has moved 2.5 Å from its place in the rebuilt surface.", "In the search for the surface with 2 H on its Ni atom and 2 Cl fewer, DFT met a form 0.13 eV lower in which a ligand broke up or bonded to another atom than a metal's. That form was passed over, so the state may be metastable.", "For the surface with 2 H on its Ni atom and 2 Cl fewer, a form whose total moment is 2 μB larger lies only 0.20 eV higher in r²SCAN+rVV10. The other methods didn't calculate it.", "For NiH₂, a form whose total moment is 2 μB smaller lies only 0.07 eV higher in r²SCAN+rVV10. The other methods didn't calculate it.", "In rev-vdW-DF2 a slab has next to no gap where r²SCAN+rVV10 gives it one, so those values are less sure.", "HSE06-D3(BJ)'s values are less sure, since the program warned of the surface with 1 H on its Ni atom and 1 Cl fewer (lost charge order).", "rev-vdW-DF2's values are less sure, since the program warned of the surface with 2 H on its Ni atom and 2 Cl fewer (lower energy magnetic state).", "RPBE's values are less sure, since the program warned of the starting surface and the surface with 2 H on its Ni atom and 2 Cl fewer (lower energy magnetic state)."], "states": {"about": "All of these are r²SCAN+rVV10's, unless a key names another method. An atom's number is its place in the cell, and a bonded neighbour is any atom within about 1.3 times the sum of the covalent radii. Atoms' moments are Hirshfeld's. A slab's gap and edges are those of the whole thin slab at its k-points, surface states and underside included, so they aren't the material's own. Where a molecule has no bound empty level, its LUMO is a state of its box. The dipole is the whole cell's, and is positive where its positive end is on top. Numbers differ from state to state. Positions are those of the reacting atom, its ligands and their bonded neighbours, or of the atoms around a vacancy, with the vacuum along +z.", "each": [{"state": "the starting surface", "formula": "Ni₂₅Cl₅₀", "other_starts_relaxed_by_dft_lie_higher_by_eV": [0.07], "bonded_neighbours_Å": {"Ni73": "Cl74 2.17, Cl75 2.17, Cl66 2.31, Cl57 2.39"}, "bonds_that_tie_it_to_the_surface_Å": {"Ni73": [2.17, 2.17, 2.31, 2.39]}, "bader_charges_e": {"Ni73": 1.08}, "moments_muB": {"cell": 50.0, "Ni73": 1.66, "sizes on the other Ni": "1.59 to 1.62"}, "gap_eV": {"r²SCAN+rVV10": 1.29, "HSE06-D3(BJ)": 3.14}, "band_edges_from_the_vacuum_eV": {"r²SCAN+rVV10": {"highest_filled": -6.88, "lowest_empty": -5.59}, "HSE06-D3(BJ)": {"highest_filled": -7.68, "lowest_empty": -4.53}}, "dipole_e_Å": -0.1, "positions_Å": "Cl57 4.58 16.04 13.82; Cl66 2.78 13.38 14.08; Ni73 3.72 14.78 15.66; Cl74 5.49 13.60 16.13; Cl75 1.97 15.98 16.12"}, {"state": "the surface with 1 H on its Ni atom and 1 Cl fewer", "formula": "Ni₂₅HCl₄₉", "other_starts_relaxed_by_dft_lie_higher_by_eV": [0.0, 0.0, 0.1, 0.1, 0.1, 0.18, 0.29], "bonded_neighbours_Å": {"Ni73": "H75 1.55, Cl74 2.07, Cl66 2.37, Cl61 2.37"}, "bonds_that_tie_it_to_the_surface_Å": {"Ni73": [2.37, 2.37]}, "ligands'_bonds_to_metal_atoms_Å": ["H: H75–Ni23 1.61, H75–Ni73 1.55"], "rise_from_its_starting_place_Å": -0.29, "bader_charges_e": {"Ni73": 0.83, "H75": -0.17}, "moments_muB": {"cell": 48.0, "Ni73": 0.48, "sizes on the other Ni": "1.26 to 1.62"}, "gap_eV": {"r²SCAN+rVV10": 0.72, "HSE06-D3(BJ)": 2.24}, "dipole_e_Å": -0.46}, {"state": "the surface with 2 H on its Ni atom and 2 Cl fewer", "formula": "Ni₂₅H₂Cl₄₈", "other_starts_relaxed_by_dft_lie_higher_by_eV": [0.2, 0.2, 0.63], "bonded_neighbours_Å": {"Ni72": "H75 1.60, H74 1.62, Cl73 2.14, Cl57 2.38"}, "bonds_that_tie_it_to_the_surface_Å": {"Ni72": [2.14, 2.38]}, "ligands'_bonds_to_metal_atoms_Å": ["H: H74–Ni22 1.54, H74–Ni72 1.62", "H: H75–Ni22 1.58, H75–Ni72 1.60"], "rise_from_its_starting_place_Å": -0.69, "bader_charges_e": {"Ni72": 0.67, "H74": -0.18, "H75": -0.19, "sum over the ligands": -0.36}, "moments_muB": {"cell": 48.0, "Ni72": 0.92, "sizes on the other Ni": "1.00 to 1.62"}, "gap_eV": {"r²SCAN+rVV10": 1.22, "HSE06-D3(BJ)": 2.87}, "band_edges_from_the_vacuum_eV": {"r²SCAN+rVV10": {"highest_filled": -6.24, "lowest_empty": -5.01}, "HSE06-D3(BJ)": {"highest_filled": -7.09, "lowest_empty": -4.21}}, "dipole_e_Å": -0.01, "positions_Å": "Ni22 1.85 15.64 13.57; Cl57 4.70 15.98 13.67; Ni72 3.35 14.52 14.98; Cl73 4.98 13.65 16.06; H74 2.09 15.53 15.09; H75 2.36 14.16 13.78"}, {"state": "H₂", "formula": "H₂", "bonded_neighbours_Å": {"H1": "H2 0.74"}, "bader_charges_e": {"H1": 0.0, "H2": 0.0}}, {"state": "HCl", "formula": "HCl", "bonded_neighbours_Å": {"H1": "Cl2 1.28"}, "bader_charges_e": {"H1": 0.29, "Cl2": -0.29}}, {"state": "the surface without its Ni atom and 2 Cl", "formula": "Ni₂₄Cl₄₈", "other_starts_relaxed_by_dft_lie_higher_by_eV": [0.0], "bonded_neighbours_Å": {"Cl57": "Ni16 2.41, Ni22 2.41, Ni23 2.41", "Cl65": "Ni22 2.30, Ni23 2.30", "Ni22": "Cl64 2.30, Cl65 2.30, Cl46 2.32, Cl55 2.41, Cl57 2.41", "Ni23": "Cl60 2.30, Cl65 2.30, Cl48 2.32, Cl72 2.41, Cl57 2.41", "Cl72": "Ni19 2.41, Ni23 2.41, Ni24 2.41", "Ni24": "Cl60 2.30, Cl61 2.30, Cl58 2.32, Cl72 2.41, Cl59 2.41", "Ni19": "Cl53 2.38, Cl50 2.39, Cl51 2.39, Cl58 2.39, Cl48 2.39, Cl72 2.41"}, "moments_muB": {"cell": 48.0, "sizes on the other Ni": "1.59 to 1.62"}, "gap_eV": {"r²SCAN+rVV10": 1.77, "HSE06-D3(BJ)": 3.66}, "dipole_e_Å": -0.01, "positions_Å": "Ni19 12.09 2.51 11.15; Ni22 6.80 3.92 13.48; Ni23 9.66 1.99 13.48; Ni24 12.52 0.06 13.48; Cl57 9.17 4.35 13.55; Cl65 7.41 1.73 13.86; Cl72 12.03 2.42 13.55"}, {"state": "NiH₂", "formula": "NiH₂", "other_starts_relaxed_by_dft_lie_higher_by_eV": [0.07], "bonded_neighbours_Å": {"Ni1": "H3 1.52, H2 1.52"}, "bader_charges_e": {"Ni1": 0.62, "H2": -0.31, "H3": -0.31}, "moments_muB": {"molecule": 2.0, "Ni1": 1.77, "H2": 0.11, "H3": 0.11}, "homo_lumo_gap_eV": {"r²SCAN+rVV10": 1.57, "HSE06-D3(BJ)": 3.4}, "positions_Å": "Ni1 8.17 7.56 7.82; H2 9.34 8.44 8.19; H3 6.67 7.72 7.99"}, {"state": "NiCl₂", "formula": "NiCl₂", "bonded_neighbours_Å": {"Ni1": "Cl3 2.04, Cl2 2.04"}, "bader_charges_e": {"Ni1": 0.99, "Cl3": -0.49}, "moments_muB": {"molecule": 2.0, "Ni1": 1.55, "Cl2": 0.22, "Cl3": 0.22}}]}, "notes_on_the_results": {"doubts": ["In the surface with 2 H on its Ni atom and 2 Cl fewer, the moment of Ni22 (now 1.0 μB) has changed size, so electrons have moved or paired, which the equation doesn't show."]}, "run_times": ["r²SCAN+rVV10 relaxation in our DFT code, with the learned potential PET-MAD choosing the steps, 20 runs (72 to 75 atoms): 136 to 1,242 s each on 16 vCPUs (AMD EPYC, AMD EPYC 9755, Intel Xeon, Intel Xeon 6975P-C).", "r²SCAN+rVV10 single point in our DFT code, with a search for lower electronic states, 20 runs (72 to 75 atoms): 109 to 520 s each on 16 vCPUs (AMD EPYC, AMD EPYC 9755, Intel Xeon).", "search for low forms with the learned potential PET-MAD and D3(BJ), 9 runs (72 to 75 atoms): 500 to 1,167 s each on 16 vCPUs (AMD EPYC, Intel Xeon).", "search for low forms with the learned potential PET-MAD and D3(BJ) (75 atoms): 799 s on 32 vCPUs (AMD EPYC).", "rev-vdW-DF2 single point in our DFT code, with a search for lower electronic states, 4 runs (72 to 75 atoms): 93 to 314 s each on 16 vCPUs (AMD EPYC, AMD EPYC 9755, Intel Xeon).", "RPBE single point in our DFT code, with a search for lower electronic states, 4 runs (72 to 75 atoms): 63 to 197 s each on 16 vCPUs (AMD EPYC, AMD EPYC 9755, Intel Xeon).", "HSE06-D3(BJ) single point in our DFT code, with a search for lower electronic states, 3 runs (75 atoms): 23 to 38 s each on one H100.", "ωB97M-V single point in our DFT code, with a search for lower electronic states, 2 runs (75 atoms): 65 to 66 s each on one H100.", "anneals by molecular dynamics, and relaxations with a learned potential, and not DFT, 4 runs (72 to 75 atoms): 81 to 115 s each on one shared H100.", "search for a molecule's low forms with the learned potential OrbMol-v2, 4 runs (2 to 3 atoms): 9 to 17 s each on 8 vCPUs (AMD EPYC).", "r²SCAN+rVV10 relaxation of a molecule in our DFT code, with the learned potential OrbMol-v2 choosing the steps, 5 runs (2 to 3 atoms): 10 to 135 s each on 16 vCPUs (AMD EPYC, Intel Xeon).", "r²SCAN+rVV10 single point of a molecule in our DFT code, with a search for lower electronic states, 5 runs (2 to 3 atoms): 37 to 309 s each on 8 vCPUs (AMD EPYC, AMD EPYC 9755, Intel Xeon).", "rev-vdW-DF2 single point of a molecule in our DFT code, with a search for lower electronic states, 4 runs (2 to 3 atoms): 16 to 104 s each on 8 vCPUs (AMD EPYC, AMD EPYC 9755).", "RPBE single point of a molecule in our DFT code, with a search for lower electronic states, 4 runs (2 to 3 atoms): 8 to 69 s each on 8 vCPUs (AMD EPYC, Intel Xeon).", "HSE06-D3(BJ) single point of a molecule in our DFT code, with a search for lower electronic states, 3 runs (2 to 3 atoms): 17 to 158 s each on 8 vCPUs (AMD EPYC, Intel Xeon).", "ωB97M-V single point of a molecule in our DFT code, with a search for lower electronic states, 2 runs (2 atoms): 60 to 71 s each on 8 vCPUs (AMD EPYC).", "HSE06-D3(BJ) single point in our DFT code, with a search for lower electronic states (72 atoms): 20 s on one H200.", "ωB97M-V single point in our DFT code, with a search for lower electronic states (72 atoms): 67 s on one H200.", "a run of our DFT code that needed more memory (3 atoms): 395 s on 8 vCPUs (Intel Xeon).", "ωB97M-V single point of a molecule in our DFT code, with a search for lower electronic states (3 atoms): 258 s on 16 vCPUs (Intel Xeon).", "HSE06-D3(BJ) single point of a molecule in our DFT code, with a search for lower electronic states (3 atoms): 13 s on one H200.", "ωB97M-V single point of a molecule in our DFT code, with a search for lower electronic states (3 atoms): 22 s on one H200.", "r²SCAN+rVV10 single point of the bulk crystal in our DFT code, with a search for lower electronic states (3 atoms): 4 s on 16 vCPUs (AMD EPYC).", "rev-vdW-DF2 single point of the bulk crystal in our DFT code, with a search for lower electronic states (3 atoms): 5 s on 16 vCPUs (AMD EPYC).", "RPBE single point of the bulk crystal in our DFT code, with a search for lower electronic states (3 atoms): 4 s on 16 vCPUs (AMD EPYC).", "HSE06-D3(BJ) single point of the bulk crystal in our DFT code, with a search for lower electronic states (3 atoms): 46 s on 16 vCPUs (AMD EPYC).", "ωB97M-V single point of the bulk crystal in our DFT code, with a search for lower electronic states (3 atoms): 14 s on one H200."]}